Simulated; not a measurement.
{"formula": "LaNi4P12", "space_group": "Im-3", "property": "optical response and colour of a metal", "method": {"name": "r²SCAN", "program": "dft", "known_error": "In our tests on 21 metals, its reflectance near 633 nm missed the measured one by 4 percentage points in the median, but by 19 to 28 in copper, TiN and AuAl₂, and in an earlier test by 38 in VN."}, "notes": ["The spectrum is that of independent particles, without local fields or spin–orbit coupling. The free electrons' damping isn't calculated, but taken as 0.1 eV. The transitions between bands are smeared by 0.1 eV, and their lifetimes, which would smooth peaks and dips, are left out.", "A reflectance is a flat surface's at normal incidence, and the colour is that of its mirror reflection in daylight. They and ε are means over polarisations. The film is free-standing and has that mean ε, and the sunlight is AM1.5G. The sphere is far smaller than the wavelength, and a value for a range is a mean over photon energy.", "r²SCAN misplaces the f levels of La, so the transitions from or to them are unreliable.", "The lowest plasmon is taken as the first energy at which ε₁ rises through zero with an ε₂ under 2, or under 5 if that zero is sharp. The strongest peak of energy loss can lie far higher. Over 8 eV ε₁ often grazes zero, so the plasmon can be many eV wide, and another zero could have counted. Its energy hasn't been tested against measurement."], "values": {"unscreened_plasma_energy_of_free_electrons_eV": 3.29, "lowest_plasmon_eV": 17.95, "interband_onset_eV": null, "reflectance_percent": {"450 nm": 49, "550 nm": 49, "633 nm": 53, "650 nm": 53}, "permittivity_at_633_nm": {"ε1": 1.8, "ε2": 21}, "interband_ε2": {"0.5 eV": 86, "0.75 eV": 54, "1 eV": 29, "1.25 eV": 26, "1.5 eV": 25, "2 eV": 21, "3 eV": 18, "5 eV": 12}, "colour_CIELAB": {"L*": 76, "a*": 3, "b*": 1, "C*": 4}, "sunlight_absorbed_by_an_opaque_piece_percent": 44, "daylight_through_a_10_nm_film_percent": 25, "absorption_of_a_small_sphere_in_water_um2_per_um3": {"400 to 700 nm": 13, "700 to 1350 nm": 5.5}, "mean_interband_ε2_from_800_to_2500_nm": 39}, "structure": {"cell": {"a": 7.915}, "sites": [["La", "2a", 0, 0, 0], ["Ni", "8c", 0.25, 0.25, 0.25], ["P", "24g", 0, 0.1434, 0.3595]], "relaxed_in": "r²SCAN", "starting_structure": "a guess, made by putting other elements into another crystal's structure, and relaxing or resizing it with learned potentials"}, "ground_state": {"method": "r²SCAN", "program": "dft", "energy_above_hull_meV_per_atom": 115, "magnetic_order": "none"}, "notes_on_the_results": {"notes": ["The mean ε₁ first rises through zero at 1.20 eV, but with an ε₂ of 27 that is too damped to count as a plasmon. The lowest zero that is sharp, or has little loss, is the plasmon at 17.95 eV.", "Up to 8 eV, the mean ε₂ of the transitions between bands has a local peak of 17 at 4.3 eV. It is already over 1 at 0.3 eV, the lowest energy that is looked at, so no onset is given. A clear window, in which it stays under 1 just above the plasmon, is looked for only where the plasmon lies under 5 eV.", "The absorption of a small sphere of it in water has no strong, clear peak between 0.5 and 5 eV, but rises to 45 μm² per μm³ by 5 eV. The sphere's plasmon needs ε₁ near −3.5 and a small ε₂."]}, "run_times": {"this_property": ["r²SCAN single point with independent-particle optics (17 atoms, 256 k-points, 182 bands, k·p interpolation between the k-points): 95 s on 4 vCPUs (Intel Xeon)."]}}